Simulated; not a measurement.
{"formula": "Cu3VTe4", "space_group": "P-43m", "property": "self-trapping of a carrier as a small polaron", "of": {"carrier": "hole"}, "method": {"name": "r²SCAN+rVV10 supercell at one k-point, searched from several distortions in PBEsol, with the carrier's self-interaction avoided by taking its energy from an orbital of the distorted, neutral cell and its forces from a run with a twentieth of it", "program": "VASP 6.6.1, with our DFT code for the permittivities", "known_error": "In 34 cases in oxides and halides, of which only three were free holes, it agreed with measurement on whether a carrier traps itself."}, "notes": ["A starting distortion around a single atom was calculated for Te and Cu, and for no other element.", "The values leave out spin–orbit coupling.", "The remaining notes are on the crystal's structure and ground state.", "r²SCAN+rVV10 puts Cu's and Ag's filled d levels too high, so such a compound's gap is typically 0.6 to 1.1 eV too narrow, and can close."], "values": {"trapping_energy_eV": 0.0}, "structure": {"cell": {"a": 5.846}, "sites": [["Cu", "3c", 0, 0.5, 0.5], ["V", "1b", 0.5, 0.5, 0.5], ["Te", "4e", 0.2467, 0.2467, 0.2467]], "relaxed_in": "r²SCAN+rVV10", "starting_structure": "a calculated one from the Materials Project"}, "ground_state": {"method": "r²SCAN+rVV10", "program": "our DFT code", "energy_above_hull_meV_per_atom": 0, "magnetic_order": "none"}, "notes_on_the_results": {"notes": ["The supercell has 48 atoms, and its images lie 10.1 Å apart. In that cell, at one mean-value k-point, away from Γ, VASP relaxed four starting distortions with PBEsol, in which none bound the hole, and then the likeliest of them with r²SCAN+rVV10. In r²SCAN+rVV10, at that k-point, the undistorted cell's highest filled orbital is 53% on Te and 47% on Cu, counting only what lies within spheres about the atoms.", "No self-trapped hole was found. From the likeliest starting structure it spread too far to count as localised in both functionals, even when the forces that it exerts on the atoms were artificially increased. So the trapping energy is given as 0. A large polaron, wider than the cell, isn't ruled out."]}, "run_times": {"this_property": ["Our DFT code, r²SCAN single point, 2 runs (8 atoms): 5 s (54 k-points) and 9 s (256 k-points) on 4 vCPUs (Intel Xeon).", "Our DFT code, r²SCAN single point with band energies (8 atoms, 108 k-points, bands at 51 k-points): 8 s on 16 vCPUs (Intel Xeon).", "Our DFT code, r²SCAN single point with band energies (8 atoms, 108 k-points, bands at 44 k-points): 7 s on 4 vCPUs (AMD EPYC 9R45).", "Our DFT code, r²SCAN DFPT Γ-point phonons, permittivity and Born charges with their ground state (8 atoms, 108 k-points, further k-points of its own for the field's response): 1.8 min on 4 vCPUs (Intel Xeon 6975P-C)."]}}